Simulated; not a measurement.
{"conductor": "Mo (bcc)", "boundary": "Σ5 (001) twist boundary", "disorientation_deg": 36.9, "guest": "C", "series": ["The resistance that guests add to the Σ5 (001) twist boundary of Mo (bcc)", "The resistance that C adds to conductors' grain boundaries"], "method": "Landauer transmission at zero bias between two semi-infinite perfect crystals, from plane-wave PAW DFT in our DFT code, in r²SCAN, PBEsol and LAK (the meta-GGA of Lebeda, Aschebrock and Kümmel), all on one structure. The junction's potential comes from a slab of 167 atoms, with about 15 Å or more of each crystal, k-points that span 38 Å or more, a Gaussian smearing of 0.1 eV and no search for lower electronic states. Each crystal's potential comes from a bulk run of its own. The plane waves fade out smoothly around 450 eV in r²SCAN, 390 eV in PBEsol and 570 eV in LAK. The conductance per area, G, is averaged over the electrons' energies at 300 K, with the atoms at rest, and is summed over 655 inequivalent k-points in r²SCAN, which the program refined. With G₁ and G₂ the perfect crystals' ballistic conductances, the specific resistance is 1/G − (1/G₁ + 1/G₂)/2, a formula that takes the arriving electrons' directions to be randomised. 1 fΩ m² is 10⁻¹⁵ Ω m². Those sizes and methods are of the cell with 2.01 guests per nm². The clean boundary has the same cutoffs, in its own repeat.", "structure_found_by": "The clean boundary is flat, ordered and at 0 K. 1,030 trials on interatomic potentials, ranked by the learned potential PET-MAD, proposed its forms. r²SCAN relaxed the best in a periodic bicrystal, whose boundaries are about 13 Å apart, and this is the lowest that ended soundly, or the simplest that ties with it. It was then set between two perfect crystals at r²SCAN's lattice, which were held at the offset of that bicrystal's grains, and r²SCAN relaxed the 21 Å between them again, in a slab with about 7 Å or more of each. At 1.01 guests per nm², a learned potential proposed the guest's sites, r²SCAN relaxed 19 of them, and the lowest sound one was taken. Each denser cell starts from that site in a smaller repeat, with no new search, so it needn't be the lowest form at its coverage, and whether it would form wasn't calculated. Every cell was relaxed as a bicrystal with guests at one of its two boundaries, whose grains could part and slide, and then between perfect crystals as the clean one was. The guests are an ordered array, and not a random one. The dilute guest had no moment over 0.1 μB, so no cell has spin.", "tests": "On 15 ordered grain boundaries in 11 conductors, 25 Å of each crystal in the slab changed the resistance by at most 0.5%. Relaxing a region about 10 Å thicker around each of those boundaries changed its resistance by at most 2%. As a second code, SIESTA with TBtrans repeated 200 of our smaller ordered boundaries in PBEsol, on the same structures and by the same formula. Of those, 95 had a guest, and 183 were drawn at random. It gave no result on 2 more. Our DFT code's whole resistance differed from SIESTA's by a median 1.3%, and by at most 20%. In seven null tests, in which the guest was the host's own atom in a shaken supercell, the resistance came within 1.5% of the clean boundary's, and our margin for a real change is twice that. Without the refined run, what the guests add in the main method moved by a median 0.2% of the clean boundary's resistance, and by at most 3%, in 51 cells of 19 cases. A null test at copper's coherent twin was then 3.6% off, so without that run the margin is 7% at a boundary that reflects under a tenth.", "lab_check": "We found no usable measurement of what a known amount of an impurity adds to a boundary's resistance. On elemental metals' clean boundaries this method missed its lab check, as in earlier studies, since real polycrystals resisted up to several times as much.", "the_dilute_site": {"about": "In r²SCAN, PBEsol and RPBE, on r²SCAN's structures, scaled to each method's lattice, at a fixed length and at 0 K. A negative energy favours the boundary over the guest's lowest site in the bulk. In 20 tests, twice the area moved such an energy by about 0.04 eV on average (3 to 6% of the mean size), and by 0.2 eV at most. The lab check above isn't of these energies.", "sort": "an added atom", "distance_from_the_boundary's_plane_A": 0.26, "segregation_energy_eV": {"r²SCAN": -2.97, "PBEsol": -2.89, "RPBE": -2.69}}, "by_coverage": [{"guests_per_nm2": 1.01, "guests'_spacing_along_their_rows_and_between_those_A": [10.0, 9.9], "doubts": ["Some of these results are doubtful; see the notes after them."], "results": {"r²SCAN": {"specific_resistance_fOhm_m2": 1.15, "conductance_per_fOhm_m2": 0.5113, "perfect_crystal's_ballistic_conductance_per_fOhm_m2": 1.24, "percent_of_channels_reflected": 58.7, "percent_that_must_reflect_for_want_of_a_channel_at_the_same_wavevector_of_this_cell": 4.0, "program's_estimate_of_the_k_sum's_error_in_the_conductance_percent": 0.7}, "PBEsol": {"specific_resistance_fOhm_m2": 1.09, "conductance_per_fOhm_m2": 0.5325, "perfect_crystal's_ballistic_conductance_per_fOhm_m2": 1.27, "percent_of_channels_reflected": 58.1, "percent_that_must_reflect_for_want_of_a_channel_at_the_same_wavevector_of_this_cell": 4.0, "program's_estimate_of_the_k_sum's_error_in_the_conductance_percent": 0.6}, "LAK": {"specific_resistance_fOhm_m2": 1.23, "conductance_per_fOhm_m2": 0.4833, "perfect_crystal's_ballistic_conductance_per_fOhm_m2": 1.2, "percent_of_channels_reflected": 59.6, "percent_that_must_reflect_for_want_of_a_channel_at_the_same_wavevector_of_this_cell": 3.0, "program's_estimate_of_the_k_sum's_error_in_the_conductance_percent": 0.9}}, "clean_boundary's_specific_resistance_fOhm_m2": {"r²SCAN": 1.12, "PBEsol": 1.07, "LAK": 1.19}, "added_resistance_fOhm_m2": {"r²SCAN": 0.03, "PBEsol": 0.02, "LAK": 0.04}, "added_as_percent_of_the_clean": {"r²SCAN": 3, "PBEsol": 2, "LAK": 4}, "agreement": "The change is within our margin of 3% in some of the methods.", "in_r²SCAN": {"guest's_neighbours_within_1.25_times_its_shortest_bonds_A": {"Mo": [2.12, 2.12, 2.22, 2.22, 2.24, 2.3, 2.3]}, "widening_over_the_clean_boundary_A": 0.05, "grains'_slide_from_the_start_A": 0.0, "largest_change_in_a_distance_under_3.5_A_from_the_start_A": 0.02, "guest's_Bader_charge_e": -1.51}, "notes_on_the_results": {"doubts": ["In r²SCAN and PBEsol and LAK this cell or the clean one lacks the second, refined self-consistent run, so their difference is less sure.", "In the transmission's longer slab r²SCAN leaves a force of 0.11 eV/Å on a relaxed atom."]}}, {"guests_per_nm2": 2.01, "guests'_spacing_along_their_rows_and_between_those_A": [7.0, 7.1], "doubts": ["Some of these results are doubtful; see the notes after them."], "results": {"r²SCAN": {"specific_resistance_fOhm_m2": 1.32, "conductance_per_fOhm_m2": 0.4699, "perfect_crystal's_ballistic_conductance_per_fOhm_m2": 1.24, "percent_of_channels_reflected": 62.0, "percent_that_must_reflect_for_want_of_a_channel_at_the_same_wavevector_of_this_cell": 7.0, "program's_estimate_of_the_k_sum's_error_in_the_conductance_percent": 0.9}, "PBEsol": {"specific_resistance_fOhm_m2": 1.24, "conductance_per_fOhm_m2": 0.4936, "perfect_crystal's_ballistic_conductance_per_fOhm_m2": 1.27, "percent_of_channels_reflected": 61.2, "percent_that_must_reflect_for_want_of_a_channel_at_the_same_wavevector_of_this_cell": 7.0, "program's_estimate_of_the_k_sum's_error_in_the_conductance_percent": 0.8}, "LAK": {"specific_resistance_fOhm_m2": 1.43, "conductance_per_fOhm_m2": 0.4421, "perfect_crystal's_ballistic_conductance_per_fOhm_m2": 1.2, "percent_of_channels_reflected": 63.0, "percent_that_must_reflect_for_want_of_a_channel_at_the_same_wavevector_of_this_cell": 6.0, "program's_estimate_of_the_k_sum's_error_in_the_conductance_percent": 0.7}}, "clean_boundary's_specific_resistance_fOhm_m2": {"r²SCAN": 1.12, "PBEsol": 1.07, "LAK": 1.19}, "added_resistance_fOhm_m2": {"r²SCAN": 0.2, "PBEsol": 0.17, "LAK": 0.24}, "added_as_percent_of_the_clean": {"r²SCAN": 18, "PBEsol": 16, "LAK": 20}, "agreement": "All 3 methods with a value have it raise the resistance, by 16% to 20%.", "in_r²SCAN": {"guest's_neighbours_within_1.25_times_its_shortest_bonds_A": {"Mo": [2.11, 2.11, 2.22, 2.22, 2.24, 2.32, 2.32]}, "widening_over_the_clean_boundary_A": 0.09, "grains'_slide_from_the_start_A": 0.01, "largest_change_in_a_distance_under_3.5_A_from_the_start_A": 0.09, "guest's_Bader_charge_e": -1.52}, "notes_on_the_results": {"doubts": ["In r²SCAN and PBEsol and LAK this cell or the clean one lacks the second, refined self-consistent run, so their difference is less sure.", "In the transmission's longer slab r²SCAN leaves a force of 0.11 eV/Å on a relaxed atom."]}}], "the_boundary": {"about": "In r²SCAN, for the clean boundary in the periodic bicrystal. A bond joins atoms within 3.8 Å. An atom is disturbed if its neighbours lie, as a root mean square, over a tenth of the shortest bond from their places in either grain.", "lattice_constants_A": [3.151, 3.151, 3.151], "energy_J_m2": 2.285, "excess_volume_A3_per_A2": 0.18, "repeat's_area_A2": 49.6, "the_boundary's_plane_is": "no mirror or glide plane", "disturbed_atoms_per_nm2": 36.3, "net_bonds_missing_per_nm2": 8.1, "shortest_distances_A": {"bicrystal": {"Mo–Mo": 2.51}, "bulk": {"Mo–Mo": 2.73}}}, "structure_at_2.01_guests_per_nm2": {"guest's_place_among_the_atoms_between_counted_from_0": 32, "repeat_in_the_plane_A": [[4.9818, -4.9818, 0.0], [4.9818, 4.9818, 0.0]], "lower_crystal": {"fills_the_heights_below_A": 2.611, "vectors_A": [[2.9891, -0.9964, 0.0], [0.9964, 2.9891, 0.0], [-1.9927, -0.9964, 1.5754]], "atoms_A": [["Mo", 4.485, -1.496, 6.549]]}, "atoms_between_A": [["Mo", 8.47, 0.497, 3.406], ["Mo", 4.487, -1.495, 3.402], ["Mo", 5.482, 1.493, 3.4], ["Mo", 1.495, -0.501, 3.402], ["Mo", 2.494, 2.489, 3.406], ["Mo", 6.477, -0.5, 4.975], ["Mo", 2.495, -2.496, 4.967], ["Mo", 3.487, 0.499, 4.967], ["Mo", 4.486, 3.486, 4.975], ["Mo", 5.482, -3.489, 4.963], ["Mo", 1.492, -0.501, 6.547], ["Mo", 4.49, -1.496, 6.547], ["Mo", 5.482, 1.492, 6.548], ["Mo", 2.494, 2.494, 6.564], ["Mo", 8.47, 0.491, 6.564], ["Mo", 5.482, -3.49, 8.093], ["Mo", 3.481, 0.497, 8.11], ["Mo", 2.502, -2.494, 8.11], ["Mo", 6.48, -0.488, 8.152], ["Mo", 4.485, 3.472, 8.152], ["Mo", 1.467, -0.503, 9.657], ["Mo", 4.516, -1.495, 9.657], ["Mo", 5.483, 1.492, 9.677], ["Mo", 7.488, -2.456, 9.727], ["Mo", 8.459, 0.458, 9.727], ["Mo", 5.483, -3.49, 11.151], ["Mo", 2.626, -2.382, 11.192], ["Mo", 3.358, 0.384, 11.192], ["Mo", 4.661, 3.304, 11.401], ["Mo", 6.305, -0.321, 11.402], ["Mo", 7.445, -2.232, 12.711], ["Mo", 8.503, 0.232, 12.711], ["C", 2.993, -1.0, 12.884], ["Mo", 1.216, 0.055, 13.308], ["Mo", 4.769, -2.056, 13.309], ["Mo", 6.764, 2.108, 13.535], ["Mo", 4.203, 0.873, 13.535], ["Mo", 6.117, -0.122, 14.908], ["Mo", 4.85, 3.102, 14.908], ["Mo", 1.967, 1.905, 15.118], ["Mo", 4.019, -3.907, 15.118], ["Mo", 2.993, -1.001, 15.127], ["Mo", 6.943, 1.989, 16.577], ["Mo", 4.025, 0.991, 16.577], ["Mo", 7.975, -1.001, 16.59], ["Mo", 4.986, -1.991, 16.601], ["Mo", 1.0, -0.011, 16.601], ["Mo", 4.975, 2.986, 18.142], ["Mo", 5.994, -0.007, 18.142], ["Mo", 3.987, -3.984, 18.179], ["Mo", 1.999, 1.981, 18.179], ["Mo", 2.993, -1.001, 18.177], ["Mo", 6.976, 1.986, 19.728], ["Mo", 7.975, -1.002, 19.733], ["Mo", 3.993, 0.993, 19.728], ["Mo", 4.986, -1.994, 19.736], ["Mo", 1.001, -0.009, 19.736], ["Mo", 5.984, -0.006, 21.316], ["Mo", 4.985, 2.984, 21.316], ["Mo", 3.989, -3.989, 21.321], ["Mo", 2.994, -1.002, 21.321], ["Mo", 1.998, 1.985, 21.321], ["Mo", 4.987, -1.997, 22.883], ["Mo", 3.99, 0.992, 22.882], ["Mo", 7.976, -1.002, 22.885], ["Mo", 6.979, 1.986, 22.882], ["Mo", 1.001, -0.007, 22.883]], "upper_crystal": {"fills_the_heights_above_A": 23.675, "vectors_A": [[2.9891, 0.9964, 0.0], [-0.9964, 2.9891, 0.0], [-0.9964, -1.9927, 1.5754]], "atoms_A": [["Mo", 6.979, 1.987, 19.737]]}}, "run_times": ["r²SCAN relaxation between two leads, in our DFT code (106 atoms): 16 s on one H200.", "r²SCAN relaxation of a bicrystal and its third vector, in our DFT code, 4 runs (82 to 165 atoms): 91 to 553 s each on 32 vCPUs (AMD EPYC 9755, Intel Xeon).", "r²SCAN relaxation between two leads, in our DFT code, 2 runs (107 to 213 atoms): 569 to 1,278 s each on 32 vCPUs (Intel Xeon).", "r²SCAN transmission in our DFT code, 2 runs (167 to 333 atoms): 224 to 687 s each on one H100.", "PBEsol transmission in our DFT code, 2 runs (167 to 333 atoms): 195 to 646 s each on one H100.", "LAK transmission in our DFT code, 3 runs (166 to 333 atoms): 234 to 807 s each on one H100.", "r²SCAN transmission in our DFT code (166 atoms): 4,591 s on 32 vCPUs (AMD EPYC 9755).", "PBEsol transmission in our DFT code (166 atoms): 3,511 s on 32 vCPUs (AMD EPYC 9755)."]}